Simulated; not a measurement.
{"material": "amorphous SiO₂/largely crystalline HfO₂ with an oxide layer of 50% Mg and 50% Th", "family": "dipole layers between amorphous silica and largely crystalline hafnia", "design": {"dopant": "Th", "codopant": "Mg", "share": 50}, "added_cations_1e14_per_cm2": {"Mg": 3.63, "Th": 3.63}, "method": "Learned potentials made this structure. NEP89 quenched the two films, and PET-MAD relaxed them, and then, with every mass set to 25 u, melted the middle of the stack at 5000 K, held it at 3200 K for 4.5 ps, cooled it to 1400 K in 9 ps and then to 100 K, and relaxed it. r²SCAN at 500 eV (PAW, Γ point, dipole correction) then relaxed it for up to 12 steps, towards 0.12 eV/Å. Atoms tagged 0 stayed where the potentials put them, and those tagged 2 moved as one body. The undoped stacks' and crystalline oxides' values were calculated beforehand in the DFT code, with the same PAW files. A threshold shift is the vacuum step of a blank, which is the same stack with a layer of HfO₂, less this stack's.", "check_against_measurements": "This method missed its check: for six elements, differences between mean shifts were 0.32 V off, where 0.25 was allowed and predicting no change gives 0.44. That supports a large change's direction, and not its size. The other quantities are unchecked. No measured shift was compared for Th.", "limits": "There is no silicon channel, gate metal or fixed charge, and the layer was put at the interface by hand. The potentials have no explicit long-range electrostatics. PET-MAD's energies favour large dipoles more than r²SCAN's do, so it probably exaggerates differences between layers. The slab's free faces can set its gap. The melt's height is fixed by an assumed volume for each oxide, which the added thickness mostly repeats.", "note": "This is one small glass. Its step scatters from glass to glass by 0.6 to 1.2 V, depending on the layer, so only the mean of many is a prediction. A state's shares are as the DFT code divides it among the atoms, and another division would give other shares.", "zero_of_the_shifts": "The blank only adds HfO₂ to HfO₂, which should shift nothing, yet its vacuum step lies 0.26 ± 0.05 V from that of the stack with no layer, for an unknown cause. So the zero of these shifts is unsure by about that much, and those from the blank were mostly more negative than the measured ones.", "threshold_shift_of_all_cells_V": {"mean": -0.279, "standard_error": 0.066, "cells": 128, "mean_from_the_stack_with_no_layer": -0.014}, "r2SCAN": {"vacuum_step_hafnia_less_silica_eV": -1.851, "slab_gap_eV": 3.675, "highest_filled_state_shares": {"O": 0.95, "Si": 0.02, "Hf": 0.0, "Th": 0.0, "Mg": 0.02}, "lowest_empty_state_shares": {"O": 0.4, "Si": 0.0, "Hf": 0.59, "Th": 0.0, "Mg": 0.0}, "threshold_shift_V": -0.073, "largest_force_left_eV_per_angstrom": 0.097, "dopants": {"Mg": {"effective_coordination_number": 4.21, "oxygen_bond_angstrom": 2.031, "share_of_its_oxygens_on_Si": 0.69, "share_of_its_oxygens_on_Hf": 0.38}, "Th": {"effective_coordination_number": 5.93, "oxygen_bond_angstrom": 2.352, "share_of_its_oxygens_on_Si": 0.5, "share_of_its_oxygens_on_Hf": 0.55}}, "Si_O_Si_bridges": 40, "oxygens_on_one_Si": 16, "O_O_bonds": 0}, "structure_from_the_learned_potentials": {"cell_angstrom": [10.5, 10.5, 29.0], "elements": "O O O O O Si O Si O O O O Si O Si O Si O Si O O O O Si O Si Si Si O Si O O O Si O Si Si O Si Si O O Si O O Si O Si O O O O O O O Si Si O O O O Si O O O O O O Si O O Si O O O O Hf O Hf Hf Hf Hf O O O O O O O Hf O O O O O O Hf O Hf Hf O O O O O O Hf O O O O Hf O Hf O O O Hf O Hf O O O O Hf O O O O O Hf Hf Hf O O Hf Hf O O Hf O Hf Hf Hf Th Mg O O O Th Mg Th O O Mg O O Th O O Mg O O O", "tags": "11101000101010011001111111101001000111111101001000110011101000000100001011211122222121222121112122121111212211212121222222112212221211111211211211111111111111111111", "positions_angstrom": [[4.41, 2.081, 10.11], [2.534, 7.783, 10.003], [0.621, 1.345, 12.352], [7.817, 4.798, 8.072], [3.595, 3.264, 12.189], [1.522, 1.25, 6.321], [5.402, 3.393, 7.815], [4.64, 0.647, 6.452], [5.571, 2.358, 13.57], [2.52, 8.545, 5.501], [3.982, 4.596, 9.862], [1.077, 5.396, 6.801], [4.453, 0.58, 9.534], [9.558, 6.74, 8.033], [8.636, 4.002, 6.915], [9.769, 1.04, 9.808], [2.647, 7.95, 11.603], [3.071, 0.876, 6.207], [10.462, 2.067, 8.674], [4.063, 8.631, 12.164], [1.224, 2.31, 17.152], [7.447, 6.25, 10.088], [9.222, 2.92, 11.453], [10.318, 3.969, 10.808], [0.669, 4.568, 12.016], [10.275, 6.694, 17.459], [5.015, 9.972, 12.163], [1.106, 8.886, 6.218], [6.693, 6.551, 14.938], [4.436, 5.568, 5.82], [0.708, 10.421, 5.758], [0.688, 3.109, 9.737], [4.964, 9.688, 5.818], [10.241, 6.297, 6.613], [1.336, 2.779, 5.715], [7.877, 10.208, 13.61], [4.583, 3.493, 10.89], [8.641, 0.406, 12.305], [7.887, 5.592, 14.265], [9.71, 1.346, 11.489], [2.707, 6.464, 12.231], [9.699, 5.206, 10.014], [2.011, 4.146, 6.348], [1.412, 8.707, 12.31], [1.316, 8.785, 7.845], [4.153, 4.334, 8.299], [4.419, 4.928, 15.287], [5.995, 3.208, 6.29], [0.04, 7.7, 5.835], [4.352, 5.691, 7.44], [8.695, 9.04, 14.392], [7.482, 0.646, 14.855], [7.597, 3.036, 6.185], [9.241, 5.176, 5.946], [3.055, 10.236, 9.42], [4.058, 2.119, 13.359], [6.763, 5.52, 11.412], [9.753, 3.099, 7.656], [5.601, 6.414, 12.023], [5.626, 4.54, 5.425], [3.855, 8.33, 7.74], [4.02, 8.399, 6.11], [4.667, 7.1, 5.374], [5.421, 1.825, 5.686], [1.115, 1.322, 7.866], [5.39, 10.304, 10.621], [2.792, 3.655, 7.701], [5.012, 0.698, 8.036], [2.661, 8.774, 8.762], [3.067, 4.83, 5.306], [6.105, 4.017, 11.136], [8.626, 5.834, 9.001], [5.846, 2.841, 16.514], [9.861, 3.082, 19.371], [2.285, 2.026, 23.693], [3.883, 0.544, 12.765], [4.005, 10.216, 19.38], [0.38, 7.703, 16.363], [7.534, 8.424, 23.266], [2.283, 5.837, 22.171], [0.534, 8.425, 23.269], [0.534, 3.173, 23.268], [7.535, 6.951, 21.878], [9.577, 0.356, 20.043], [0.534, 9.675, 21.684], [7.308, 4.688, 18.244], [0.535, 1.702, 21.878], [5.785, 7.279, 23.692], [0.535, 4.425, 21.686], [3.848, 3.573, 19.789], [9.282, 9.718, 23.639], [1.442, 9.775, 15.232], [2.537, 5.61, 19.982], [0.485, 7.114, 18.923], [9.283, 2.026, 23.692], [0.314, 5.12, 17.483], [4.035, 8.424, 23.269], [7.533, 1.701, 21.878], [7.734, 10.073, 19.348], [5.783, 5.837, 22.17], [6.514, 8.497, 18.874], [1.858, 3.161, 19.627], [7.691, 1.672, 18.746], [5.68, 6.047, 20.059], [2.284, 7.277, 23.694], [0.536, 10.069, 18.029], [5.783, 0.588, 22.168], [9.284, 7.277, 23.694], [3.852, 1.704, 18.804], [3.371, 8.546, 18.46], [4.032, 4.423, 21.687], [5.791, 1.782, 18.13], [7.534, 9.674, 21.682], [4.012, 6.57, 18.651], [4.032, 9.674, 21.685], [5.817, 3.057, 19.857], [2.282, 9.719, 23.642], [2.283, 0.588, 22.169], [0.534, 6.952, 21.879], [9.284, 0.589, 22.167], [5.784, 2.028, 23.693], [5.783, 4.469, 23.644], [8.651, 6.876, 17.464], [9.099, 5.498, 20.063], [7.534, 3.173, 23.269], [4.034, 1.701, 21.879], [2.81, 2.273, 14.371], [4.034, 6.95, 21.882], [7.532, 4.424, 21.685], [2.281, 4.468, 23.645], [7.859, 3.522, 19.704], [9.284, 5.838, 22.169], [0.237, 9.023, 19.676], [4.434, 8.477, 15.526], [8.283, 9.8, 17.369], [6.056, 4.882, 16.485], [2.456, 8.357, 16.237], [9.283, 4.467, 23.642], [2.108, 0.265, 20.034], [0.717, 1.568, 18.868], [5.784, 9.719, 23.642], [0.543, 4.818, 19.521], [7.46, 6.735, 19.144], [4.034, 3.173, 23.27], [6.605, 8.783, 16.392], [10.037, 9.544, 16.115], [8.877, 8.354, 19.793], [7.51, 4.242, 15.101], [2.366, 7.153, 14.66], [4.468, 6.726, 13.874], [1.651, 10.411, 13.374], [2.363, 4.042, 16.28], [1.315, 4.565, 14.499], [6.359, 9.668, 13.019], [6.875, 2.412, 14.876], [5.826, 0.308, 20.082], [9.347, 6.09, 14.62], [0.627, 6.474, 13.455], [7.862, 5.385, 12.637], [4.225, 4.478, 18.068], [1.519, 3.141, 13.057], [2.781, 6.4, 17.12], [5.739, 6.674, 17.462], [5.314, 10.424, 17.559]]}, "structure_after_r2SCAN": {"cell_angstrom": [10.5, 10.5, 29.0], "elements": "O O O O O Si O Si O O O O Si O Si O Si O Si O O O O Si O Si Si Si O Si O O O Si O Si Si O Si Si O O Si O O Si O Si O O O O O O O Si Si O O O O Si O O O O O O Si O O Si O O O O Hf O Hf Hf Hf Hf O O O O O O O Hf O O O O O O Hf O Hf Hf O O O O O O Hf O O O O Hf O Hf O O O Hf O Hf O O O O Hf O O O O O Hf Hf Hf O O Hf Hf O O Hf O Hf Hf Hf Th Mg O O O Th Mg Th O O Mg O O Th O O Mg O O O", "tags": "11101000101010011001111111101001000111111101001000110011101000000100001011211122222121222121112122121111212211212121222222112212221211111211211211111111111111111111", "positions_angstrom": [[4.44, 2.05, 10.12], [2.566, 7.725, 9.951], [0.718, 1.326, 12.286], [7.817, 4.798, 8.072], [3.695, 3.259, 12.174], [1.522, 1.25, 6.321], [5.402, 3.393, 7.815], [4.64, 0.647, 6.452], [5.714, 2.214, 13.353], [2.52, 8.545, 5.501], [4.002, 4.577, 9.864], [1.077, 5.396, 6.801], [4.469, 0.557, 9.53], [9.558, 6.74, 8.033], [8.636, 4.002, 6.915], [9.78, 1.029, 9.782], [2.714, 7.881, 11.544], [3.071, 0.876, 6.207], [10.462, 2.067, 8.674], [4.124, 8.573, 12.094], [1.319, 2.136, 16.905], [7.452, 6.326, 10.024], [9.267, 2.88, 11.477], [10.327, 3.953, 10.814], [0.707, 4.554, 11.995], [10.475, 6.589, 17.226], [5.08, 9.903, 12.103], [1.106, 8.886, 6.218], [6.807, 6.47, 14.785], [4.436, 5.568, 5.82], [0.708, 10.421, 5.758], [0.695, 3.108, 9.73], [4.964, 9.688, 5.818], [10.241, 6.297, 6.613], [1.336, 2.779, 5.715], [7.967, 10.121, 13.508], [4.661, 3.475, 10.852], [8.74, 0.329, 12.234], [7.993, 5.524, 14.108], [9.789, 1.318, 11.454], [2.786, 6.396, 12.159], [9.659, 5.165, 10.024], [2.011, 4.146, 6.348], [1.474, 8.654, 12.222], [1.316, 8.785, 7.845], [4.153, 4.334, 8.299], [4.582, 4.79, 15.148], [5.995, 3.208, 6.29], [0.04, 7.7, 5.835], [4.352, 5.691, 7.44], [8.764, 8.923, 14.263], [7.598, 0.553, 14.764], [7.597, 3.036, 6.185], [9.241, 5.176, 5.946], [3.059, 10.224, 9.44], [4.175, 2.048, 13.27], [6.802, 5.526, 11.309], [9.753, 3.099, 7.656], [5.627, 6.38, 11.924], [5.626, 4.54, 5.425], [3.855, 8.33, 7.74], [4.02, 8.399, 6.11], [4.667, 7.1, 5.374], [5.421, 1.825, 5.686], [1.115, 1.322, 7.866], [5.44, 10.261, 10.567], [2.792, 3.655, 7.701], [5.012, 0.698, 8.036], [2.661, 8.774, 8.762], [3.067, 4.83, 5.306], [6.192, 4.004, 11.028], [8.626, 5.834, 9.001], [6.021, 2.744, 16.317], [10.132, 3.006, 19.205], [2.572, 1.945, 23.47], [3.931, 0.476, 12.694], [4.282, 10.161, 19.181], [0.546, 7.598, 16.113], [7.822, 8.343, 23.044], [2.57, 5.756, 21.948], [0.821, 8.344, 23.046], [0.822, 3.092, 23.046], [7.822, 6.87, 21.656], [9.878, 0.263, 19.812], [0.821, 9.594, 21.461], [7.557, 4.593, 18.025], [0.822, 1.621, 21.656], [6.072, 7.198, 23.47], [0.822, 4.344, 21.463], [4.137, 3.503, 19.564], [9.569, 9.637, 23.417], [1.594, 9.762, 15.098], [2.797, 5.543, 19.788], [0.728, 7.012, 18.672], [9.57, 1.945, 23.469], [0.512, 5.016, 17.263], [4.322, 8.343, 23.047], [7.82, 1.62, 21.655], [8.026, 9.985, 19.122], [6.071, 5.756, 21.948], [6.781, 8.422, 18.691], [2.139, 3.125, 19.241], [7.981, 1.598, 18.518], [5.953, 5.945, 19.863], [2.571, 7.196, 23.472], [0.843, 9.9, 17.819], [6.07, 0.507, 21.945], [9.571, 7.196, 23.471], [4.134, 1.644, 18.594], [3.576, 8.492, 18.332], [4.319, 4.342, 21.464], [6.076, 1.679, 17.917], [7.821, 9.594, 21.46], [4.227, 6.524, 18.441], [4.319, 9.593, 21.462], [6.091, 2.968, 19.628], [2.569, 9.638, 23.42], [2.57, 0.507, 21.946], [0.822, 6.871, 21.657], [9.571, 0.508, 21.944], [6.071, 1.947, 23.47], [6.07, 4.388, 23.422], [8.863, 6.79, 17.278], [9.366, 5.424, 19.849], [7.821, 3.092, 23.046], [4.321, 1.62, 21.657], [2.973, 2.225, 14.329], [4.321, 6.869, 21.66], [7.819, 4.343, 21.463], [2.568, 4.387, 23.423], [8.128, 3.443, 19.479], [9.571, 5.757, 21.947], [0.531, 8.906, 19.471], [4.6, 8.441, 15.416], [8.534, 9.719, 17.176], [6.233, 4.79, 16.335], [2.62, 8.379, 16.122], [9.571, 4.386, 23.419], [2.387, 0.225, 19.828], [0.948, 1.473, 18.654], [6.072, 9.638, 23.419], [0.803, 4.75, 19.295], [7.718, 6.663, 18.964], [4.321, 3.092, 23.047], [6.787, 8.7, 16.199], [10.205, 9.484, 15.951], [9.161, 8.267, 19.59], [7.62, 4.146, 14.878], [2.515, 7.227, 14.532], [4.535, 6.624, 13.805], [1.761, 10.364, 13.241], [2.583, 3.877, 16.169], [1.592, 4.592, 14.419], [6.434, 9.597, 12.944], [7.013, 2.329, 14.665], [6.114, 0.244, 19.868], [9.438, 5.988, 14.536], [0.74, 6.468, 13.44], [7.949, 5.401, 12.483], [4.493, 4.431, 17.862], [1.663, 3.154, 12.985], [2.995, 6.359, 16.945], [5.949, 6.611, 17.282], [5.544, 10.335, 17.375]]}, "run_times": ["melt and quench of 2 cells with the learned potential PET-MAD, 64 runs (164 atoms): 2,047 to 6,307 s each on 4 vCPUs (AMD EPYC, Intel Xeon).", "r²SCAN relaxation, 128 runs (164 atoms): 174 to 1,179 s each on 16 vCPUs (AMD EPYC, Intel Xeon).", "HSE06 single point, 4 runs (164 atoms): 700 to 747 s each on 16 vCPUs (AMD EPYC)."]}